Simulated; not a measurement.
{"material": "KTaO₃/SrSnO₃ on KTaO₃(001)", "family": "junctions of perovskite oxides", "design": {"substrate": "KTaO3", "face": "001", "first": "KTaO3", "second": "SrSnO3"}, "junction": "KTaO₃/SrSnO₃ on KTaO₃(001)", "structure": "perovskite", "substrate": "KTaO₃", "face": "(001)", "method": {"program": "dft", "version": "0.2.0 for most permittivities and relaxations of superlattices", "settings": "PAW at 520 eV. Each layer is relaxed in r²SCAN as a strained bulk crystal. Its band edges are those of a dielectric-dependent hybrid, which is PBE0 with its share of exact exchange set once to the inverse of the layer's electronic permittivity in r²SCAN. r²SCAN adds the shifts from a finer k-mesh and from spin–orbit coupling. The potentials at the atoms of an r²SCAN superlattice line up the two layers, whose middles are held while the interfaces relax, and the barriers are the mean of its two interfaces'."}, "check_against_measurements": {"summary": "The barrier for holes was compared with five measured junctions (Schafranek et al., 2011; Treske et al., 2015; Baniecki et al., 2017; Kim et al., 2019; Hoffmann et al., 2026), which are too few for a verdict. Two of the five are photoemission values that their authors think 0.3 and 0.4 eV too small, and two more junctions were left out since laboratories disagree. Its mean error was 0.58 eV in a value, more than the measured values' mean size of 0.34 eV, and 0.43 eV in a change between two junctions, which beats predicting no change (0.73 eV) only through one of the five. Two barriers calculated as 1.1 eV were measured as 0.16 and 0.30 eV, and one calculated as −0.54 eV as 0.15 eV. HSE06, which hadn't been chosen beforehand, did better on the same five, with 0.37 eV in a value and 0.16 eV in a change. The barrier for electrons did worse than predicting no change, with a mean error of 1.2 eV on six junctions, whose values were derived from valence offsets and gaps, or from tunnelling fits that their authors call underestimates (Kim et al., 2017 and 2019; Cho et al., 2021). Alloys and the gaps are unchecked.", "properties": {"barrier for holes": {"bar": "missed, with too few cases, an error in a change of 0.43 eV, against a bar of 0.35 and 0.73 for predicting no change, and an error in a value of 0.58 eV, against a bar of 0.17", "least_change_taken_as_resolved": "0.75 eV"}}, "failed": {"barrier for electrons": "an error in a change of 0.83 eV, against a bar of 0.13 and 0.27 for predicting no change"}}, "warnings": "An alloy is one small ordered cell, the interfaces are undoped, and the atoms don't vibrate. Whether a layer could be grown, or would relax its strain, separate or take another structure, is untested. Each bulk layer keeps a centre of inversion, so a ferroelectric is calculated unpolarised. The superlattice's free planes can polarise. In five junctions with a titanate, barring their moves in the plane changed the r²SCAN line-up by up to 0.05 eV. Relaxed in the DFT code's r²SCAN, eleven alloys' lattice constants lay from 0.1% below to 0.8% above the interpolated ones, so an alloy's strains can be out by that much. Two B cations in equal amounts are in rock-salt order, whose gap may be far from a random alloy's. The layers share an AO plane at one interface and a BO₂ plane at the other, and the barriers are the mean of the two. Those planes leave no charge even where the cations' valences differ, so any electron gas is left out.", "definitions": "The barrier for electrons is the second layer's conduction edge less the first's, and that for holes is the first's valence edge less the second's. Of the four methods, the last is the result, and the only one that the check against measurements speaks of. The substrate only sets the lattice in the plane. Strain is positive under tension, against a lattice that in an alloy is interpolated linearly between calculated ones.", "barriers_from_the_first_layer_into_the_second_eV": {"r²SCAN": {"electrons": 0.2, "holes": 0.003}, "HSE06": {"electrons": 0.056, "holes": 0.123}, "dielectric-dependent hybrid": {"electrons": 0.171, "holes": 0.432}, "that hybrid with spin–orbit coupling": {"electrons": 0.322, "holes": 0.433}}, "calculated_alignment": "straddling (type I)", "layers": [{"material": "KTaO₃", "is_an_ordered_model_of_an_alloy": false, "strains_along_the_cell_vectors_in_the_plane_percent": [0.0, 0.0], "principal_strains_in_the_plane_percent": [0.0, 0.0], "strain_along_the_growth_percent": -0.0, "mean_bonds_A": {"Ta–O": 1.995}, "mean_B_O_B_angles_degrees": {"in the plane": 180.0, "across the plane": 180.0}, "electronic_permittivity_r2scan": 4.91, "share_of_exact_exchange": 0.204, "orbitals_of_the_edges_r2scan": {"valence": {"O 2p": 1.0}, "conduction": {"Ta 5d": 1.0}}, "gap_eV": {"r²SCAN": 2.626, "HSE06": 3.579, "dielectric-dependent hybrid": 3.922, "that hybrid with spin–orbit coupling": 3.775}, "structure_before_relaxing_A": {"symbols": ["O", "O", "O", "O", "O", "O", "O", "O", "O", "O", "O", "O", "Ta", "Ta", "Ta", "Ta", "K", "K", "K", "K"], "cell": [[5.643, 0.0, 0.0], [0.0, 5.643, 0.0], [0.0, 0.0, 7.98]], "positions": [[1.269675, 1.551825, -0.19951], [4.091175, 1.269675, 0.19951], [1.551825, 4.373325, -0.19951], [4.373325, 4.091175, 0.19951], [0.282136, 0.0, 1.995], [2.539364, 2.8215, 1.995], [1.269675, 1.551825, 4.18951], [4.091175, 1.269675, 3.79049], [1.551825, 4.373325, 4.18951], [4.373325, 4.091175, 3.79049], [-0.282136, 0.0, 5.985], [3.103636, 2.8215, 5.985], [0.0, 0.0, 0.0], [2.8215, 2.8215, 0.0], [0.0, 0.0, 3.99], [2.8215, 2.8215, 3.99], [2.8215, 0.0, 1.995], [0.0, 2.8215, 1.995], [2.8215, 0.0, 5.985], [0.0, 2.8215, 5.985]]}, "structure_after_relaxing_A": {"symbols": ["O", "O", "O", "O", "O", "O", "O", "O", "O", "O", "O", "O", "Ta", "Ta", "Ta", "Ta", "K", "K", "K", "K"], "cell": [[5.643, 0.0, 0.0], [0.0, 5.643, 0.0], [0.0, 0.0, 7.979833]], "positions": [[1.410542, 1.410984, 7.979311], [4.232042, 1.410516, 0.000522], [1.410958, 4.232484, 7.979311], [4.232458, 4.232016, 0.000522], [0.000791, -5.2e-05, 1.994958], [2.820709, 2.821448, 1.994958], [1.410542, 1.410984, 3.990439], [4.232042, 1.410516, 3.989395], [1.410958, 4.232484, 3.990439], [4.232458, 4.232016, 3.989395], [5.642209, 5.2e-05, 5.984875], [2.822291, 2.821552, 5.984875], [0.0, -0.0, 0.0], [2.8215, 2.8215, 0.0], [0.0, -0.0, 3.989917], [2.8215, 2.8215, 3.989917], [2.821659, -0.000217, 1.994958], [-0.000159, 2.821283, 1.994958], [2.821341, 0.000217, 5.984875], [0.000159, 2.821717, 5.984875]]}}, {"material": "SrSnO₃", "is_an_ordered_model_of_an_alloy": false, "strains_along_the_cell_vectors_in_the_plane_percent": [-1.4, -1.4], "principal_strains_in_the_plane_percent": [-1.4, -1.4], "strain_along_the_growth_percent": 1.14, "mean_bonds_A": {"Sn–O": 2.05}, "mean_B_O_B_angles_degrees": {"in the plane": 156.6, "across the plane": 160.6}, "electronic_permittivity_r2scan": 3.94, "share_of_exact_exchange": 0.254, "orbitals_of_the_edges_r2scan": {"valence": {"O 2p": 0.992, "Sr 4p": 0.005}, "conduction": {"O 2s": 0.244, "O 2p": 0.196, "Sn 5s": 0.459, "Sr 4s": 0.008, "Sr 5s": 0.093}}, "gap_eV": {"r²SCAN": 2.829, "HSE06": 3.758, "dielectric-dependent hybrid": 4.525, "that hybrid with spin–orbit coupling": 4.53}, "structure_before_relaxing_A": {"symbols": ["O", "O", "O", "O", "O", "O", "O", "O", "O", "O", "O", "O", "Sn", "Sn", "Sn", "Sn", "Sr", "Sr", "Sr", "Sr"], "cell": [[5.643, 0.0, 0.0], [0.0, 5.643, 0.0], [0.0, 0.0, 8.162655]], "positions": [[1.269675, 1.551825, -0.204055], [4.091175, 1.269675, 0.204055], [1.551825, 4.373325, -0.204055], [4.373325, 4.091175, 0.204055], [0.282166, 0.0, 2.040664], [2.539334, 2.8215, 2.040664], [1.269675, 1.551825, 4.285382], [4.091175, 1.269675, 3.877272], [1.551825, 4.373325, 4.285382], [4.373325, 4.091175, 3.877272], [-0.282166, 0.0, 6.121991], [3.103666, 2.8215, 6.121991], [0.0, 0.0, 0.0], [2.8215, 2.8215, 0.0], [0.0, 0.0, 4.081327], [2.8215, 2.8215, 4.081327], [2.8215, 0.0, 2.040664], [0.0, 2.8215, 2.040664], [2.8215, 0.0, 6.121991], [0.0, 2.8215, 6.121991]]}, "structure_after_relaxing_A": {"symbols": ["O", "O", "O", "O", "O", "O", "O", "O", "O", "O", "O", "O", "Sn", "Sn", "Sn", "Sn", "Sr", "Sr", "Sr", "Sr"], "cell": [[5.643, 0.0, 0.0], [0.0, 5.643, 0.0], [0.0, 0.0, 8.186192]], "positions": [[1.186741, 1.63343, 7.92044], [4.008241, 1.18807, 0.265752], [1.634759, 4.45493, 7.92044], [4.456259, 4.00957, 0.265752], [0.343443, 0.062796, 2.046548], [2.478057, 2.884296, 2.046548], [1.186741, 1.63343, 4.358848], [4.008241, 1.18807, 3.827344], [1.634759, 4.45493, 4.358848], [4.456259, 4.00957, 3.827344], [5.299557, -0.062796, 6.139644], [3.164943, 2.758704, 6.139644], [0.0, -0.0, 0.0], [2.8215, 2.8215, 0.0], [0.0, 0.0, 4.093096], [2.8215, 2.8215, 4.093096], [2.849988, -0.152127, 2.046548], [-0.028488, 2.669373, 2.046548], [2.793012, 0.152127, 6.139644], [0.028488, 2.973627, 6.139644]]}}], "superlattice": {"thicknesses_A": {"KTaO₃": 21.9, "SrSnO₃": 26.6}, "atoms_held": [1, 3, 6, 8, 11, 14, 17, 20, 23, 26, 29, 31, 34, 36, 39, 42, 45, 48, 51, 53, 56, 59, 63, 66, 70, 73, 76, 79, 82, 85, 89, 92, 95, 98, 102, 105, 108, 111, 115, 118], "structure_before_relaxing_A": {"symbols": ["O", "O", "O", "O", "O", "O", "O", "O", "O", "O", "O", "O", "O", "O", "O", "O", "O", "O", "O", "O", "O", "O", "O", "O", "O", "O", "O", "O", "O", "O", "O", "O", "O", "Ta", "Ta", "Ta", "Ta", "Ta", "Ta", "Ta", "Ta", "Ta", "Ta", "Ta", "K", "K", "K", "K", "K", "K", "K", "K", "K", "K", "K", "O", "O", "O", "O", "O", "O", "O", "O", "O", "O", "O", "O", "O", "O", "O", "O", "O", "O", "O", "O", "O", "O", "O", "O", "O", "O", "O", "O", "O", "O", "O", "O", "O", "O", "O", "O", "O", "O", "O", "Sn", "Sn", "Sn", "Sn", "Sn", "Sn", "Sn", "Sn", "Sn", "Sn", "Sn", "Sn", "Sn", "Sr", "Sr", "Sr", "Sr", "Sr", "Sr", "Sr", "Sr", "Sr", "Sr", "Sr", "Sr", "Sr"], "cell": [[5.643, 0.0, 0.0], [0.0, 5.643, 0.0], [0.0, 0.0, 48.549665]], "positions": [[1.410542, 1.410984, 48.549143], [1.410542, 1.410984, 7.979311], [1.410542, 1.410984, 15.959144], [4.232042, 1.410516, 7.980355], [4.232042, 1.410516, 15.960188], [1.410958, 4.232484, 48.549143], [1.410958, 4.232484, 7.979311], [1.410958, 4.232484, 15.959144], [4.232458, 4.232016, 7.980355], [4.232458, 4.232016, 15.960188], [0.000791, 5.642948, 1.994958], [0.000791, 5.642948, 9.974791], [0.000791, 5.642948, 17.954624], [2.820709, 2.821448, 1.994958], [2.820709, 2.821448, 9.974791], [2.820709, 2.821448, 17.954624], [1.410542, 1.410984, 3.990439], [1.410542, 1.410984, 11.970272], [1.410542, 1.410984, 19.950105], [4.232042, 1.410516, 3.989395], [4.232042, 1.410516, 11.969228], [4.232042, 1.410516, 19.949061], [1.410958, 4.232484, 3.990439], [1.410958, 4.232484, 11.970272], [1.410958, 4.232484, 19.950105], [4.232458, 4.232016, 3.989395], [4.232458, 4.232016, 11.969228], [4.232458, 4.232016, 19.949061], [5.642209, 5.2e-05, 5.984875], [5.642209, 5.2e-05, 13.964708], [2.822291, 2.821552, 5.984875], [2.822291, 2.821552, 13.964708], [2.822291, 2.821552, 21.944541], [-0.0, -0.0, -0.0], [-0.0, -0.0, 7.979833], [-0.0, -0.0, 15.959666], [2.8215, 2.8215, 7.979833], [2.8215, 2.8215, 15.959666], [-0.0, -0.0, 3.989917], [-0.0, -0.0, 11.96975], [-0.0, -0.0, 19.949583], [2.8215, 2.8215, 3.989917], [2.8215, 2.8215, 11.96975], [2.8215, 2.8215, 19.949583], [2.821659, 5.642783, 1.994958], [2.821659, 5.642783, 9.974791], [2.821659, 5.642783, 17.954624], [5.642841, 2.821283, 1.994958], [5.642841, 2.821283, 9.974791], [5.642841, 2.821283, 17.954624], [2.821341, 0.000217, 5.984875], [2.821341, 0.000217, 13.964708], [0.000159, 2.821717, 5.984875], [0.000159, 2.821717, 13.964708], [0.000159, 2.821717, 21.944541], [1.186741, 1.63343, 23.725337], [1.186741, 1.63343, 31.911529], [1.186741, 1.63343, 40.097721], [4.008241, 1.18807, 24.256841], [4.008241, 1.18807, 32.443033], [4.008241, 1.18807, 40.629225], [4.008241, 1.18807, 0.265752], [1.634759, 4.45493, 23.725337], [1.634759, 4.45493, 31.911529], [1.634759, 4.45493, 40.097721], [4.456259, 4.00957, 24.256841], [4.456259, 4.00957, 32.443033], [4.456259, 4.00957, 40.629225], [4.456259, 4.00957, 0.265752], [0.343443, 0.062796, 26.037637], [0.343443, 0.062796, 34.223829], [0.343443, 0.062796, 42.410021], [2.478057, 2.884296, 26.037637], [2.478057, 2.884296, 34.223829], [2.478057, 2.884296, 42.410021], [1.186741, 1.63343, 28.349937], [1.186741, 1.63343, 36.536129], [1.186741, 1.63343, 44.722321], [4.008241, 1.18807, 27.818433], [4.008241, 1.18807, 36.004625], [4.008241, 1.18807, 44.190817], [1.634759, 4.45493, 28.349937], [1.634759, 4.45493, 36.536129], [1.634759, 4.45493, 44.722321], [4.456259, 4.00957, 27.818433], [4.456259, 4.00957, 36.004625], [4.456259, 4.00957, 44.190817], [5.299557, 5.580204, 21.944541], [5.299557, 5.580204, 30.130733], [5.299557, 5.580204, 38.316925], [5.299557, 5.580204, 46.503117], [3.164943, 2.758704, 30.130733], [3.164943, 2.758704, 38.316925], [3.164943, 2.758704, 46.503117], [-0.0, -0.0, 23.991089], [-0.0, -0.0, 32.177281], [-0.0, -0.0, 40.363473], [2.8215, 2.8215, 23.991089], [2.8215, 2.8215, 32.177281], [2.8215, 2.8215, 40.363473], [2.8215, 2.8215, 0.0], [-0.0, -0.0, 28.084185], [-0.0, -0.0, 36.270377], [-0.0, -0.0, 44.456569], [2.8215, 2.8215, 28.084185], [2.8215, 2.8215, 36.270377], [2.8215, 2.8215, 44.456569], [2.849988, 5.490873, 26.037637], [2.849988, 5.490873, 34.223829], [2.849988, 5.490873, 42.410021], [5.614512, 2.669373, 26.037637], [5.614512, 2.669373, 34.223829], [5.614512, 2.669373, 42.410021], [2.793012, 0.152127, 21.944541], [2.793012, 0.152127, 30.130733], [2.793012, 0.152127, 38.316925], [2.793012, 0.152127, 46.503117], [0.028488, 2.973627, 30.130733], [0.028488, 2.973627, 38.316925], [0.028488, 2.973627, 46.503117]]}, "structure_after_relaxing_A": {"symbols": ["O", "O", "O", "O", "O", "O", "O", "O", "O", "O", "O", "O", "O", "O", "O", "O", "O", "O", "O", "O", "O", "O", "O", "O", "O", "O", "O", "O", "O", "O", "O", "O", "O", "Ta", "Ta", "Ta", "Ta", "Ta", "Ta", "Ta", "Ta", "Ta", "Ta", "Ta", "K", "K", "K", "K", "K", "K", "K", "K", "K", "K", "K", "O", "O", "O", "O", "O", "O", "O", "O", "O", "O", "O", "O", "O", "O", "O", "O", "O", "O", "O", "O", "O", "O", "O", "O", "O", "O", "O", "O", "O", "O", "O", "O", "O", "O", "O", "O", "O", "O", "O", "Sn", "Sn", "Sn", "Sn", "Sn", "Sn", "Sn", "Sn", "Sn", "Sn", "Sn", "Sn", "Sn", "Sr", "Sr", "Sr", "Sr", "Sr", "Sr", "Sr", "Sr", "Sr", "Sr", "Sr", "Sr", "Sr"], "cell": [[5.643, 0.0, 0.0], [0.0, 5.643, 0.0], [0.0, 0.0, 48.549665]], "positions": [[1.414885, 1.360716, 48.341253], [1.410542, 1.410984, 7.979311], [1.407607, 1.413575, 15.949956], [4.232042, 1.410516, 7.980355], [4.231128, 1.413922, 15.967424], [1.35936, 4.239434, 48.33455], [1.410958, 4.232484, 7.979311], [1.408758, 4.235081, 15.950199], [4.232458, 4.232016, 7.980355], [4.230569, 4.234274, 15.96819], [0.062067, 5.64184, 1.975212], [0.000791, 5.642948, 9.974791], [0.023145, 5.645624, 17.951835], [2.764835, 2.823915, 2.036357], [2.820709, 2.821448, 9.974791], [2.784388, 2.822447, 17.949706], [1.40631, 1.409023, 4.015407], [1.410542, 1.410984, 11.970272], [1.429468, 1.386047, 20.018928], [4.237603, 1.407624, 3.976874], [4.232042, 1.410516, 11.969228], [4.215729, 1.4057, 19.906177], [1.408934, 4.239743, 4.016921], [1.410958, 4.232484, 11.970272], [1.418875, 4.252799, 20.009625], [4.23804, 4.237552, 3.978401], [4.232458, 4.232016, 11.969228], [4.200372, 4.260024, 19.907379], [5.634269, 0.001469, 5.987627], [5.642209, 5.2e-05, 13.964708], [2.830021, 2.822055, 5.990999], [2.822291, 2.821552, 13.964708], [2.931385, 2.805242, 21.89293], [-0.018299, 0.012901, 0.005285], [0.0, 0.0, 7.979833], [0.001846, 0.001586, 15.954659], [2.8215, 2.8215, 7.979833], [2.819223, 2.823065, 15.955419], [0.006776, 0.013217, 4.004693], [0.0, 0.0, 11.96975], [0.001256, 0.02266, 19.952606], [2.819273, 2.83553, 3.978579], [2.8215, 2.8215, 11.96975], [2.841721, 2.849245, 19.952372], [2.826088, 5.655621, 1.994761], [2.821659, 5.642783, 9.974791], [2.820764, 5.650902, 17.93074], [5.637607, 2.83484, 1.995473], [5.642841, 2.821283, 9.974791], [5.646337, 2.827758, 17.94554], [2.824041, 0.004356, 5.985171], [2.821341, 0.000217, 13.964708], [-0.001223, 2.825689, 5.985163], [0.000159, 2.821717, 13.964708], [0.009696, 2.852601, 21.987364], [1.25414, 1.559125, 23.853383], [1.186741, 1.63343, 31.911529], [1.181996, 1.636734, 40.112492], [4.025293, 1.174416, 24.128863], [4.008241, 1.18807, 32.443033], [4.002065, 1.180346, 40.623188], [4.297616, 1.428296, -0.014756], [1.6726, 4.463059, 23.818412], [1.634759, 4.45493, 31.911529], [1.639069, 4.45776, 40.110907], [4.423568, 4.032816, 24.222997], [4.456259, 4.00957, 32.443033], [4.461742, 4.001653, 40.622156], [4.226129, 4.297564, -0.021067], [0.289443, 0.040524, 26.050565], [0.343443, 0.062796, 34.223829], [0.309906, 0.047753, 42.406154], [2.531799, 2.860721, 26.04994], [2.478057, 2.884296, 34.223829], [2.512571, 2.872844, 42.408993], [1.180165, 1.639002, 28.333988], [1.186741, 1.63343, 36.536129], [1.136983, 1.665893, 44.659702], [3.993829, 1.166267, 27.84453], [4.008241, 1.18807, 36.004625], [3.974371, 1.13752, 44.26884], [1.648872, 4.461946, 28.333506], [1.634759, 4.45493, 36.536129], [1.676674, 4.487576, 44.66729], [4.482513, 3.981432, 27.850959], [4.456259, 4.00957, 36.004625], [4.48936, 3.963974, 44.274622], [5.490045, 5.627563, 21.895055], [5.307091, 5.579327, 30.136862], [5.299557, 5.580204, 38.316925], [5.447052, 5.623273, 46.519886], [3.159581, 2.756435, 30.137427], [3.164943, 2.758704, 38.316925], [3.048476, 2.779447, 46.494182], [0.024219, -0.02739, 24.001914], [0.0, 0.0, 32.177281], [-0.004562, -0.001859, 40.358263], [2.816535, 2.808209, 24.004161], [2.8215, 2.8215, 32.177281], [2.82556, 2.819804, 40.358711], [2.819666, 2.833038, -0.001695], [-0.003353, -0.004185, 28.092275], [0.0, 0.0, 36.270377], [0.011915, -0.015535, 44.451805], [2.830694, 2.82016, 28.092326], [2.8215, 2.8215, 36.270377], [2.807376, 2.80487, 44.454872], [2.839129, 5.51948, 26.015633], [2.849988, 5.490873, 34.223829], [2.841066, 5.493553, 42.412531], [5.635273, 2.682258, 26.027617], [5.614512, 2.669373, 34.223829], [5.621643, 2.672704, 42.41375], [2.82643, 0.071741, 22.008733], [2.79481, 0.150386, 30.125592], [2.793012, 0.152127, 38.316925], [2.835519, 0.05465, 46.531561], [0.028744, 2.970519, 30.125154], [0.028488, 2.973627, 38.316925], [-0.015989, 2.873839, 46.531279]]}}, "run_times": ["r²SCAN relaxation of a strained layer in the DFT code, 4 runs (20 atoms): 20 to 51 s each on 16 vCPUs (AMD EPYC, Intel Xeon).", "r²SCAN bands and permittivity of a strained layer in the DFT code, 2 runs (20 atoms): 50 to 100 s each on 16 vCPUs (AMD EPYC, Intel Xeon).", "r²SCAN, HSE06, dielectric-dependent hybrid and spin–orbit levels of a strained layer in the DFT code, 2 runs (20 atoms): 91 to 105 s each on 16 vCPUs (AMD EPYC).", "r²SCAN relaxation of the superlattice (120 atoms): 300 s on 16 vCPUs (Intel Xeon)."]}